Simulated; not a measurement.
{"material": "Na₀.₅Ag₀.₅NbO₃/KNbO₃ on SrTiO₃(001)", "family": "junctions of perovskite oxides", "design": {"substrate": "SrTiO3", "face": "001", "first": "Na0.5Ag0.5NbO3", "second": "KNbO3"}, "junction": "Na₀.₅Ag₀.₅NbO₃/KNbO₃ on SrTiO₃(001)", "structure": "perovskite", "substrate": "SrTiO₃", "face": "(001)", "method": {"program": "dft", "version": "0.2.0 for most permittivities and relaxations of superlattices", "settings": "PAW at 520 eV. Each layer is relaxed in r²SCAN as a strained bulk crystal. Its band edges are those of a dielectric-dependent hybrid, which is PBE0 with its share of exact exchange set once to the inverse of the layer's electronic permittivity in r²SCAN. r²SCAN adds the shifts from a finer k-mesh and from spin–orbit coupling. The potentials at the atoms of an r²SCAN superlattice line up the two layers, whose middles are held while the interfaces relax, and the barriers are the mean of its two interfaces'."}, "check_against_measurements": {"summary": "The barrier for holes was compared with five measured junctions (Schafranek et al., 2011; Treske et al., 2015; Baniecki et al., 2017; Kim et al., 2019; Hoffmann et al., 2026), which are too few for a verdict. Two of the five are photoemission values that their authors think 0.3 and 0.4 eV too small, and two more junctions were left out since laboratories disagree. Its mean error was 0.58 eV in a value, more than the measured values' mean size of 0.34 eV, and 0.43 eV in a change between two junctions, which beats predicting no change (0.73 eV) only through one of the five. Two barriers calculated as 1.1 eV were measured as 0.16 and 0.30 eV, and one calculated as −0.54 eV as 0.15 eV. HSE06, which hadn't been chosen beforehand, did better on the same five, with 0.37 eV in a value and 0.16 eV in a change. The barrier for electrons did worse than predicting no change, with a mean error of 1.2 eV on six junctions, whose values were derived from valence offsets and gaps, or from tunnelling fits that their authors call underestimates (Kim et al., 2017 and 2019; Cho et al., 2021). Alloys and the gaps are unchecked.", "properties": {"barrier for holes": {"bar": "missed, with too few cases, an error in a change of 0.43 eV, against a bar of 0.35 and 0.73 for predicting no change, and an error in a value of 0.58 eV, against a bar of 0.17", "least_change_taken_as_resolved": "0.75 eV"}}, "failed": {"barrier for electrons": "an error in a change of 0.83 eV, against a bar of 0.13 and 0.27 for predicting no change"}}, "warnings": "An alloy is one small ordered cell, the interfaces are undoped, and the atoms don't vibrate. Whether a layer could be grown, or would relax its strain, separate or take another structure, is untested. Each bulk layer keeps a centre of inversion, so a ferroelectric is calculated unpolarised. The superlattice's free planes can polarise. In five junctions with a titanate, barring their moves in the plane changed the r²SCAN line-up by up to 0.05 eV. Relaxed in the DFT code's r²SCAN, eleven alloys' lattice constants lay from 0.1% below to 0.8% above the interpolated ones, so an alloy's strains can be out by that much. Two B cations in equal amounts are in rock-salt order, whose gap may be far from a random alloy's. The layers share an AO plane at one interface and a BO₂ plane at the other, and the barriers are the mean of the two. Those planes leave no charge even where the cations' valences differ, so any electron gas is left out.", "definitions": "The barrier for electrons is the second layer's conduction edge less the first's, and that for holes is the first's valence edge less the second's. Of the four methods, the last is the result, and the only one that the check against measurements speaks of. The substrate only sets the lattice in the plane. Strain is positive under tension, against a lattice that in an alloy is interpolated linearly between calculated ones.", "barriers_from_the_first_layer_into_the_second_eV": {"r²SCAN": {"electrons": -0.221, "holes": 0.585}, "HSE06": {"electrons": -0.237, "holes": 0.486}, "dielectric-dependent hybrid": {"electrons": -0.19, "holes": 0.64}, "that hybrid with spin–orbit coupling": {"electrons": -0.229, "holes": 0.725}}, "calculated_alignment": "staggered (type II)", "layers": [{"material": "Na₀.₅Ag₀.₅NbO₃", "is_an_ordered_model_of_an_alloy": true, "strains_along_the_cell_vectors_in_the_plane_percent": [0.02, 0.02], "principal_strains_in_the_plane_percent": [0.02, 0.02], "strain_along_the_growth_percent": 0.39, "mean_bonds_A": {"Nb–O": 1.989}, "mean_B_O_B_angles_degrees": {"in the plane": 158.3, "across the plane": 160.6}, "electronic_permittivity_r2scan": 6.39, "share_of_exact_exchange": 0.157, "orbitals_of_the_edges_r2scan": {"valence": {"O 2p": 0.421, "Ag 4d": 0.577}, "conduction": {"Nb 4d": 0.999}}, "gap_eV": {"r²SCAN": 1.638, "HSE06": 2.645, "dielectric-dependent hybrid": 2.578, "that hybrid with spin–orbit coupling": 2.487}, "structure_before_relaxing_A": {"symbols": ["O", "O", "O", "O", "O", "O", "O", "O", "O", "O", "O", "O", "Nb", "Nb", "Nb", "Nb", "Na", "Ag", "Na", "Ag"], "cell": [[5.524, 0.0, 0.0], [0.0, 5.524, 0.0], [0.0, 0.0, 7.810152]], "positions": [[1.2429, 1.5191, -0.195246], [4.0049, 1.2429, 0.195246], [1.5191, 4.2811, -0.195246], [4.2811, 4.0049, 0.195246], [0.276211, 0.0, 1.952538], [2.485789, 2.762, 1.952538], [1.2429, 1.5191, 4.100322], [4.0049, 1.2429, 3.709829], [1.5191, 4.2811, 4.100322], [4.2811, 4.0049, 3.709829], [-0.276211, 0.0, 5.857614], [3.038211, 2.762, 5.857614], [0.0, 0.0, 0.0], [2.762, 2.762, 0.0], [0.0, 0.0, 3.905076], [2.762, 2.762, 3.905076], [2.762, 0.0, 1.952538], [0.0, 2.762, 1.952538], [2.762, 0.0, 5.857614], [0.0, 2.762, 5.857614]]}, "structure_after_relaxing_A": {"symbols": ["O", "O", "O", "O", "O", "O", "O", "O", "O", "O", "O", "O", "Nb", "Nb", "Nb", "Nb", "Na", "Ag", "Na", "Ag"], "cell": [[5.524, 0.0, 0.0], [0.0, 5.524, 0.0], [0.0, 0.0, 7.841228]], "positions": [[1.200118, 1.561859, 7.505233], [3.911025, 1.149059, 0.002212], [1.612975, 4.374941, 7.839017], [4.323882, 3.962141, 0.335995], [0.205669, 0.265751, 1.960307], [2.493783, 2.560251, 1.960307], [1.200118, 1.561859, 4.256609], [3.911025, 1.149059, 3.918402], [1.612975, 4.374941, 3.922826], [4.323882, 3.962141, 3.584619], [5.318331, -0.265751, 5.880921], [3.030217, 2.963749, 5.880921], [0.0, 0.0, -0.0], [2.762, 2.762, -0.0], [0.0, 0.0, 3.920614], [2.762, 2.762, 3.920614], [2.78318, -0.02218, 1.960307], [0.037317, 2.723422, 1.960307], [2.74082, 0.02218, 5.880921], [-0.037317, 2.800578, 5.880921]]}}, {"material": "KNbO₃", "is_an_ordered_model_of_an_alloy": false, "strains_along_the_cell_vectors_in_the_plane_percent": [-2.26, -2.26], "principal_strains_in_the_plane_percent": [-2.26, -2.26], "strain_along_the_growth_percent": 0.91, "mean_bonds_A": {"Nb–O": 1.974}, "mean_B_O_B_angles_degrees": {"in the plane": 179.7, "across the plane": 179.9}, "electronic_permittivity_r2scan": 5.63, "share_of_exact_exchange": 0.178, "orbitals_of_the_edges_r2scan": {"valence": {"O 2p": 0.999}, "conduction": {"Nb 4d": 1.0}}, "gap_eV": {"r²SCAN": 2.002, "HSE06": 2.894, "dielectric-dependent hybrid": 3.028, "that hybrid with spin–orbit coupling": 2.983}, "structure_before_relaxing_A": {"symbols": ["O", "O", "O", "O", "O", "O", "O", "O", "O", "O", "O", "O", "Nb", "Nb", "Nb", "Nb", "K", "K", "K", "K"], "cell": [[5.524, 0.0, 0.0], [0.0, 5.524, 0.0], [0.0, 0.0, 8.102603]], "positions": [[1.2429, 1.5191, -0.202594], [4.0049, 1.2429, 0.202594], [1.5191, 4.2811, -0.202594], [4.2811, 4.0049, 0.202594], [0.276161, 0.0, 2.025651], [2.485839, 2.762, 2.025651], [1.2429, 1.5191, 4.253895], [4.0049, 1.2429, 3.848708], [1.5191, 4.2811, 4.253895], [4.2811, 4.0049, 3.848708], [-0.276161, 0.0, 6.076952], [3.038161, 2.762, 6.076952], [0.0, 0.0, 0.0], [2.762, 2.762, 0.0], [0.0, 0.0, 4.051302], [2.762, 2.762, 4.051302], [2.762, 0.0, 2.025651], [0.0, 2.762, 2.025651], [2.762, 0.0, 6.076952], [0.0, 2.762, 6.076952]]}, "structure_after_relaxing_A": {"symbols": ["O", "O", "O", "O", "O", "O", "O", "O", "O", "O", "O", "O", "Nb", "Nb", "Nb", "Nb", "K", "K", "K", "K"], "cell": [[5.524, 0.0, 0.0], [0.0, 5.524, 0.0], [0.0, 0.0, 8.064634]], "positions": [[1.378053, 1.383935, 8.0637], [4.140053, 1.378065, 0.000934], [1.383947, 4.145935, 8.0637], [4.145947, 4.140065, 0.000934], [0.001094, 0.00026, 2.016159], [2.760906, 2.76226, 2.016159], [1.378053, 1.383935, 4.033251], [4.140053, 1.378065, 4.031383], [1.383947, 4.145935, 4.033251], [4.145947, 4.140065, 4.031383], [5.522906, -0.00026, 6.048476], [2.763094, 2.76174, 6.048476], [0.0, -0.0, 0.0], [2.762, 2.762, 0.0], [0.0, -0.0, 4.032317], [2.762, 2.762, 4.032317], [2.762119, 2.6e-05, 2.016159], [-0.000119, 2.762026, 2.016159], [2.761881, -2.6e-05, 6.048476], [0.000119, 2.761974, 6.048476]]}}], "superlattice": {"thicknesses_A": {"KNbO₃": 22.2, "Na₀.₅Ag₀.₅NbO₃": 25.5}, "atoms_held": [1, 3, 6, 8, 11, 14, 17, 20, 23, 26, 29, 31, 34, 36, 39, 42, 45, 48, 51, 53, 56, 59, 63, 66, 70, 73, 76, 79, 82, 85, 89, 92, 95, 98, 102, 105, 108, 111, 115, 118], "structure_before_relaxing_A": {"symbols": ["O", "O", "O", "O", "O", "O", "O", "O", "O", "O", "O", "O", "O", "O", "O", "O", "O", "O", "O", "O", "O", "O", "O", "O", "O", "O", "O", "O", "O", "O", "O", "O", "O", "Nb", "Nb", "Nb", "Nb", "Nb", "Nb", "Nb", "Nb", "Nb", "Nb", "Nb", "K", "K", "K", "K", "K", "K", "K", "K", "K", "K", "K", "O", "O", "O", "O", "O", "O", "O", "O", "O", "O", "O", "O", "O", "O", "O", "O", "O", "O", "O", "O", "O", "O", "O", "O", "O", "O", "O", "O", "O", "O", "O", "O", "O", "O", "O", "O", "O", "O", "O", "Nb", "Nb", "Nb", "Nb", "Nb", "Nb", "Nb", "Nb", "Nb", "Nb", "Nb", "Nb", "Nb", "Na", "Na", "Na", "Ag", "Ag", "Ag", "Na", "Na", "Na", "Na", "Ag", "Ag", "Ag"], "cell": [[5.524, 0.0, 0.0], [0.0, 5.524, 0.0], [0.0, 0.0, 47.661734]], "positions": [[1.378053, 1.383935, 47.6608], [1.378053, 1.383935, 8.0637], [1.378053, 1.383935, 16.128334], [4.140053, 1.378065, 8.065568], [4.140053, 1.378065, 16.130202], [1.383947, 4.145935, 47.6608], [1.383947, 4.145935, 8.0637], [1.383947, 4.145935, 16.128334], [4.145947, 4.140065, 8.065568], [4.145947, 4.140065, 16.130202], [0.001094, 0.00026, 2.016159], [0.001094, 0.00026, 10.080793], [0.001094, 0.00026, 18.145427], [2.760906, 2.76226, 2.016159], [2.760906, 2.76226, 10.080793], [2.760906, 2.76226, 18.145427], [1.378053, 1.383935, 4.033251], [1.378053, 1.383935, 12.097885], [1.378053, 1.383935, 20.162519], [4.140053, 1.378065, 4.031383], [4.140053, 1.378065, 12.096017], [4.140053, 1.378065, 20.160651], [1.383947, 4.145935, 4.033251], [1.383947, 4.145935, 12.097885], [1.383947, 4.145935, 20.162519], [4.145947, 4.140065, 4.031383], [4.145947, 4.140065, 12.096017], [4.145947, 4.140065, 20.160651], [5.522906, 5.52374, 6.048476], [5.522906, 5.52374, 14.11311], [2.763094, 2.76174, 6.048476], [2.763094, 2.76174, 14.11311], [2.763094, 2.76174, 22.177744], [0.0, 0.0, -0.0], [0.0, 0.0, 8.064634], [0.0, 0.0, 16.129268], [2.762, 2.762, 8.064634], [2.762, 2.762, 16.129268], [0.0, 0.0, 4.032317], [0.0, 0.0, 12.096951], [0.0, 0.0, 20.161585], [2.762, 2.762, 4.032317], [2.762, 2.762, 12.096951], [2.762, 2.762, 20.161585], [2.762119, 2.6e-05, 2.016159], [2.762119, 2.6e-05, 10.080793], [2.762119, 2.6e-05, 18.145427], [5.523881, 2.762026, 2.016159], [5.523881, 2.762026, 10.080793], [5.523881, 2.762026, 18.145427], [2.761881, 5.523974, 6.048476], [2.761881, 5.523974, 14.11311], [0.000119, 2.761974, 6.048476], [0.000119, 2.761974, 14.11311], [0.000119, 2.761974, 22.177744], [1.200118, 1.561859, 23.802055], [1.200118, 1.561859, 31.643283], [1.200118, 1.561859, 39.484511], [3.911025, 1.149059, 24.140262], [3.911025, 1.149059, 31.98149], [3.911025, 1.149059, 39.822718], [3.911025, 1.149059, 0.002212], [1.612975, 4.374941, 24.135839], [1.612975, 4.374941, 31.977067], [1.612975, 4.374941, 39.818295], [4.323882, 3.962141, 24.474045], [4.323882, 3.962141, 32.315273], [4.323882, 3.962141, 40.156501], [4.323882, 3.962141, 0.335995], [0.205669, 0.265751, 26.098357], [0.205669, 0.265751, 33.939585], [0.205669, 0.265751, 41.780813], [2.493783, 2.560251, 26.098357], [2.493783, 2.560251, 33.939585], [2.493783, 2.560251, 41.780813], [1.200118, 1.561859, 28.394659], [1.200118, 1.561859, 36.235887], [1.200118, 1.561859, 44.077115], [3.911025, 1.149059, 28.056452], [3.911025, 1.149059, 35.89768], [3.911025, 1.149059, 43.738908], [1.612975, 4.374941, 28.060876], [1.612975, 4.374941, 35.902104], [1.612975, 4.374941, 43.743332], [4.323882, 3.962141, 27.722669], [4.323882, 3.962141, 35.563897], [4.323882, 3.962141, 43.405125], [5.318331, 5.258249, 22.177743], [5.318331, 5.258249, 30.018971], [5.318331, 5.258249, 37.860199], [5.318331, 5.258249, 45.701427], [3.030217, 2.963749, 30.018971], [3.030217, 2.963749, 37.860199], [3.030217, 2.963749, 45.701427], [0.0, 0.0, 24.13805], [0.0, 0.0, 31.979278], [0.0, 0.0, 39.820506], [2.762, 2.762, 24.13805], [2.762, 2.762, 31.979278], [2.762, 2.762, 39.820506], [2.762, 2.762, -0.0], [0.0, 0.0, 28.058664], [0.0, 0.0, 35.899892], [0.0, 0.0, 43.74112], [2.762, 2.762, 28.058664], [2.762, 2.762, 35.899892], [2.762, 2.762, 43.74112], [2.78318, 5.50182, 26.098357], [2.78318, 5.50182, 33.939585], [2.78318, 5.50182, 41.780813], [0.037317, 2.723422, 26.098357], [0.037317, 2.723422, 33.939585], [0.037317, 2.723422, 41.780813], [2.74082, 0.02218, 22.177743], [2.74082, 0.02218, 30.018971], [2.74082, 0.02218, 37.860199], [2.74082, 0.02218, 45.701427], [5.486683, 2.800578, 30.018971], [5.486683, 2.800578, 37.860199], [5.486683, 2.800578, 45.701427]]}, "structure_after_relaxing_A": {"symbols": ["O", "O", "O", "O", "O", "O", "O", "O", "O", "O", "O", "O", "O", "O", "O", "O", "O", "O", "O", "O", "O", "O", "O", "O", "O", "O", "O", "O", "O", "O", "O", "O", "O", "Nb", "Nb", "Nb", "Nb", "Nb", "Nb", "Nb", "Nb", "Nb", "Nb", "Nb", "K", "K", "K", "K", "K", "K", "K", "K", "K", "K", "K", "O", "O", "O", "O", "O", "O", "O", "O", "O", "O", "O", "O", "O", "O", "O", "O", "O", "O", "O", "O", "O", "O", "O", "O", "O", "O", "O", "O", "O", "O", "O", "O", "O", "O", "O", "O", "O", "O", "O", "Nb", "Nb", "Nb", "Nb", "Nb", "Nb", "Nb", "Nb", "Nb", "Nb", "Nb", "Nb", "Nb", "Na", "Na", "Na", "Ag", "Ag", "Ag", "Na", "Na", "Na", "Na", "Ag", "Ag", "Ag"], "cell": [[5.524, 0.0, 0.0], [0.0, 5.524, 0.0], [0.0, 0.0, 47.661734]], "positions": [[1.172543, 1.565694, 47.520488], [1.378053, 1.383935, 8.0637], [1.395215, 1.355179, 16.113731], [4.140053, 1.378065, 8.065568], [4.125857, 1.351316, 16.127345], [1.52393, 4.308958, 0.00421], [1.383947, 4.145935, 8.0637], [1.368037, 4.116082, 16.120864], [4.145947, 4.140065, 8.065568], [4.158959, 4.112336, 16.141227], [0.029972, 0.051588, 2.014052], [0.001094, 0.00026, 10.080793], [0.026132, 0.011302, 18.139591], [2.720333, 2.704843, 2.025211], [2.760906, 2.76226, 10.080793], [2.736424, 2.740406, 18.141328], [1.361304, 1.386619, 4.073391], [1.378053, 1.383935, 12.097885], [1.482758, 1.269639, 20.251141], [4.125023, 1.364273, 4.044574], [4.140053, 1.378065, 12.096017], [4.194513, 1.417909, 20.129634], [1.354289, 4.121687, 4.032499], [1.383947, 4.145935, 12.097885], [1.30669, 4.053686, 20.155818], [4.118935, 4.154161, 4.009595], [4.145947, 4.140065, 12.096017], [4.094221, 4.181243, 20.115639], [5.516698, 5.513172, 6.050036], [5.522906, 5.52374, 14.11311], [2.766795, 2.767459, 6.05156], [2.763094, 2.76174, 14.11311], [2.839359, 2.775443, 22.153549], [0.084684, 0.001774, 0.006251], [0.0, 0.0, 8.064634], [0.001826, 0.055567, 16.132379], [2.762, 2.762, 8.064634], [2.759972, 2.814921, 16.121094], [0.063613, 5.520731, 4.041659], [0.0, 0.0, 12.096951], [0.00261, 0.075586, 20.165193], [2.821738, 2.750988, 4.029804], [2.762, 2.762, 12.096951], [2.762709, 2.843265, 20.143601], [2.804962, 5.498839, 2.045679], [2.762119, 2.6e-05, 10.080793], [2.766137, 0.027976, 18.141479], [0.042469, 2.761093, 2.044887], [5.523881, 2.762026, 10.080793], [5.51789, 2.792528, 18.131984], [2.775668, 5.520212, 6.054526], [2.761881, 5.523974, 14.11311], [0.012452, 2.760041, 6.055325], [0.000119, 2.761974, 14.11311], [0.00163, 2.819521, 22.116022], [1.208262, 1.537138, 24.001507], [1.200118, 1.561859, 31.643283], [1.178107, 1.563508, 39.483758], [3.89983, 1.116412, 24.142205], [3.911025, 1.149059, 31.98149], [3.865551, 1.110915, 39.808082], [3.924492, 1.185891, 47.624458], [1.624634, 4.363543, 24.065411], [1.612975, 4.374941, 31.977067], [1.605683, 4.362919, 39.823753], [4.382473, 3.894483, 24.324524], [4.323882, 3.962141, 32.315273], [4.334701, 3.932512, 40.161596], [4.255227, 4.005625, 0.148436], [0.176837, 0.139206, 26.114085], [0.205669, 0.265751, 33.939585], [0.154209, 0.25363, 41.770332], [2.551465, 2.624447, 26.098556], [2.493783, 2.560251, 33.939585], [2.500972, 2.548308, 41.779553], [1.159202, 1.593203, 28.345577], [1.200118, 1.561859, 36.235887], [1.130491, 1.624883, 44.031134], [3.858217, 1.10282, 28.041347], [3.911025, 1.149059, 35.89768], [3.857272, 1.095741, 43.753759], [1.656491, 4.410172, 28.09382], [1.612975, 4.374941, 35.902104], [1.635687, 4.414769, 43.709227], [4.389033, 3.901984, 27.770295], [4.323882, 3.962141, 35.563897], [4.345516, 3.919865, 43.457966], [5.426153, 5.473089, 22.145305], [5.325878, 5.263039, 30.020061], [5.318331, 5.258249, 37.860199], [5.369529, 5.320359, 45.698271], [3.027639, 2.92221, 30.024344], [3.030217, 2.963749, 37.860199], [2.902472, 2.927649, 45.68771], [5.497944, 0.120961, 24.142023], [0.0, 0.0, 31.979278], [5.508277, 0.138022, 39.801016], [2.774756, 2.8822, 24.134346], [2.762, 2.762, 31.979278], [2.800217, 2.879995, 39.833867], [2.861316, 2.745355, 47.660777], [5.477896, 0.153892, 28.081952], [0.0, 0.0, 35.899892], [0.149178, 0.034239, 43.751561], [2.794346, 2.926836, 28.048082], [2.762, 2.762, 35.899892], [2.906459, 2.719221, 43.715229], [2.682002, 0.152368, 26.092855], [2.78318, 5.50182, 33.939585], [2.844466, 0.008108, 41.771054], [0.10075, 2.799916, 26.092036], [0.037317, 2.723422, 33.939585], [0.107751, 2.792703, 41.779278], [2.734781, 0.168109, 22.165315], [2.711057, 0.111831, 30.034447], [2.74082, 0.02218, 37.860199], [2.891342, 5.451109, 45.698317], [5.519728, 2.842904, 30.035636], [5.486683, 2.800578, 37.860199], [0.031814, 2.847808, 45.724173]]}}, "run_times": ["r²SCAN relaxation of a strained layer in the DFT code, 4 runs (20 atoms): 18 to 58 s each on 16 vCPUs (AMD EPYC, Intel Xeon).", "r²SCAN bands and permittivity of a strained layer in the DFT code, 2 runs (20 atoms): 65 to 104 s each on 16 vCPUs (AMD EPYC, Intel Xeon).", "r²SCAN, HSE06, dielectric-dependent hybrid and spin–orbit levels of a strained layer in the DFT code, 2 runs (20 atoms): 104 to 151 s each on 16 vCPUs (AMD EPYC).", "r²SCAN relaxation of the superlattice (120 atoms): 488 s on 16 vCPUs (Intel Xeon).", "r²SCAN relaxation of the superlattice (120 atoms): 235 s on 16 vCPUs (Intel Xeon)."]}